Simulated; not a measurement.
{"material": "Al0.75Sc0.25N with Y on 8.33% of the cation sites, as a (0001) film at -3% biaxial strain", "wanted": "its permittivity, stiffness and piezoelectric constants", "series": ["Wurtzites with 4 Y on cation sites, in a cell of 48 formula units, as a film at -3% strain: the host changes", "Al0.75Sc0.25N with 4 X on cation sites, in a cell of 48 formula units, as a film at -3% strain: the element X changes", "Al0.75Sc0.25N with 4 Y on cation sites, in a cell of 48 formula units, as a film: the strain changes", "Al0.75Sc0.25N with n Y on cation sites, in a cell of 48 formula units, as a film at -3% strain: the number n changes"], "method": "Plane-wave PAW DFT in our DFT code, at 0 K, in a neutral periodic cell of 48 formula units, Al32Sc12Y4N48, with a smooth cutoff centred at 570 eV (510 in HSE06). Structures were searched with the learned potential PET-MAD, and relaxed on the forces of r²SCAN+rVV10. The cations are in one fixed quasi-random arrangement. The film is a bulk cell with no surfaces, whose plane is held at this strain from the same composition's stress-free wurtzite phase (positive is tensile). Its height is free. Values in r²SCAN, PBEsol and LDA are each relaxed again in that functional, on its own lattice. Gaps are between the last filled and the first empty level on four k-points that include Γ, after a search for lower electronic states, and HSE06's are on the r²SCAN+rVV10 structures. Optical permittivities and Born charges are by perturbation theory, on k-points that our DFT code refines. The ions' harmonic response, the stiffness and the Berry phases are by finite differences on the k-point (¼, ¼, ¼).", "definitions": "Permittivities are relative and at fixed strain, stiffnesses are at fixed field, and piezoelectric constants are the proper ones. All are those of one domain, with no part from moving walls, hopping defects or a change of phase. Axis 3 is c, from a cation to the anion that it bonds along c, and the tensors are averaged about it. d33f = e33/C33 and e31f = e31 − e33·C13/C33 are a clamped film's, kt² = e33²/(e33² + ε₀·ε33·C33), and the sound speed is the longitudinal one at open circuit. Stiffnesses are the slopes of the stress in the strained state, and C13 is that of σ3. The effective polar frequency is that at which one vibration with all the Born charges' strength would give the ions' part of the permittivity. The shifts are means along axis 3, for a field or a strain along it, and linearity is tested only there. Coordinations are Hoppe's effective ones.", "known_errors": ["Mean errors of r²SCAN+rVV10 against measurements at room temperature, with marks that were set beforehand: undoped wurtzites' stiffness, 5% on 15 values (mark 10%); undoped wurtzites' piezoelectric constants, 17% on 6 values (mark 20%); undoped wurtzites' static permittivity, 8% on 5 values (mark 15%); AlScN's stiffness, 5% on 14 values (mark 10%) and 8% on 6 changes with doping (mark 50%); AlScN's piezoelectric constants e, 10% on 11 values (mark 20%) and 22% on 2 changes with doping (mark 50%); AlScN's piezoelectric constants d, 13% on 7 values (mark 30%); d33 in wurtzite alloys other than AlScN, 57% on 4 values (mark 30%), which misses; their gain in d33, 37% on 6 changes with doping (mark 50%); AlN alloys' coupling, 36% on 7 values (mark 30%) and 65% on 2 changes with doping (mark 50%), which misses; AlN alloys' sound speed, 6% on 5 values (mark 7%) and 20% on 3 changes with doping (mark 50%); AlN alloys' static permittivity, 19% on 8 values (mark 20%); wurtzites' optical permittivity, 12% on 11 values (mark 10%) and 37% on 5 changes with doping (mark 50%), which misses.", "For AlN and its alloys alone, the sizes were off by these amounts: static permittivity −35 to +15% (9 values); constants e −13 to +24% (14 values); constants d −22 to +28% (9 values); coupling −4 to +94% (7 values); stiffness −16 to +14% (19 values); optical permittivity −6 to −3% (3 values).", "Most alloys' measured values are films' or resonators', and laboratories differ by up to about half, so that error may not all be the method's. Strained films, GaN's piezoelectric constants and hosts other than AlN, GaN and ZnO weren't checked against measurements.", "Against denser k-meshes, in three alloys, the semilocal permittivities, stiffnesses and e33 moved by 0.2% at most, and the shears' e by under 2%.", "In 8 polar cells VASP, along our DFT code's patterns of shifts, differed on average by 12.6% in the ions' part of ε33, 1.2% in e33 and 0.3% in C33.", "In 12 nitride alloys, the standard deviation between two or three quasi-random arrangements was 0 to 8% in e33, 1 to 12% in d33f and 0 to 5% in ε33."], "phases": {"wurtzite": {"static_permittivity_33": {"r²SCAN+rVV10": 11.73, "r²SCAN": 11.75, "PBEsol": 12.45, "LDA": 12.26}, "static_permittivity_11": {"r²SCAN+rVV10": 9.5, "r²SCAN": 9.51, "PBEsol": 10.06, "LDA": 9.91}, "optical_permittivity_33": {"r²SCAN+rVV10": 5.19, "r²SCAN": 5.16, "PBEsol": 5.67, "LDA": 5.63}, "optical_permittivity_11": {"r²SCAN+rVV10": 5.03, "r²SCAN": 5.01, "PBEsol": 5.49, "LDA": 5.45}, "e33_C_per_m2": {"r²SCAN+rVV10": 1.62, "r²SCAN": 1.54, "PBEsol": 1.69, "LDA": 1.8}, "e31_C_per_m2": {"r²SCAN+rVV10": -0.8, "r²SCAN": -0.79, "PBEsol": -0.8, "LDA": -0.83}, "e15_C_per_m2": {"r²SCAN+rVV10": -0.55, "r²SCAN": -0.53, "PBEsol": -0.54, "LDA": -0.57}, "d33f_pm_per_V": {"r²SCAN+rVV10": 5.73, "r²SCAN": 5.45, "PBEsol": 6.49, "LDA": 6.73}, "e31f_C_per_m2": {"r²SCAN+rVV10": -1.57, "r²SCAN": -1.5, "PBEsol": -1.65, "LDA": -1.76}, "thickness_coupling_kt2_percent": {"r²SCAN+rVV10": 8.2, "r²SCAN": 7.5, "PBEsol": 9.0, "LDA": 10.1}, "C33_GPa": {"r²SCAN+rVV10": 282, "r²SCAN": 283, "PBEsol": 260, "LDA": 268}, "C11_GPa": {"r²SCAN+rVV10": 315, "r²SCAN": 316, "PBEsol": 297, "LDA": 308}, "C12_GPa": {"r²SCAN+rVV10": 174, "r²SCAN": 171, "PBEsol": 168, "LDA": 177}, "C13_GPa": {"r²SCAN+rVV10": 133, "r²SCAN": 131, "PBEsol": 131, "LDA": 138}, "C44_GPa": {"r²SCAN+rVV10": 72, "r²SCAN": 73, "PBEsol": 68, "LDA": 70}, "sound_speed_along_c_km_per_s": {"r²SCAN+rVV10": 9.13, "r²SCAN": 9.12, "PBEsol": 8.82, "LDA": 8.9}, "gap_eV": {"r²SCAN+rVV10": 3.71, "r²SCAN": 3.74, "PBEsol": 3.28, "LDA": 3.26, "HSE06": 4.6}, "lattice_constants_A": {"r²SCAN+rVV10": [3.185, 5.194], "r²SCAN": [3.188, 5.206], "PBEsol": [3.191, 5.189], "LDA": [3.168, 5.14]}, "what_explains_them_in_r²SCAN+rVV10": {"c_over_a": 1.631, "mean_u": 0.3809, "least_and_most_buckling_of_a_column_A": [0.39, 0.74], "volume_per_cation_site_A3": 22.82, "density_g_per_cm3": 3.685, "by_element": {"Al": {"coordination": 4.0, "bond_A": 1.888, "bader_charge_e": 2.49, "born_charge_11_33_e": [2.61, 2.71], "shift_against_N_pm_per_MV_per_cm": 0.22, "shift_against_N_pm_per_percent_of_strain": 0.56}, "Y": {"coordination": 4.0, "bond_A": 2.178, "bader_charge_e": 1.94, "born_charge_11_33_e": [3.26, 3.3], "shift_against_N_pm_per_MV_per_cm": 0.38, "shift_against_N_pm_per_percent_of_strain": 2.18}, "Sc": {"coordination": 3.9, "bond_A": 2.06, "bader_charge_e": 1.87, "born_charge_11_33_e": [3.07, 3.19], "shift_against_N_pm_per_MV_per_cm": 0.39, "shift_against_N_pm_per_percent_of_strain": 2.2}, "N": {"coordination": 3.7, "bond_A": 1.928, "bader_charge_e": -2.29, "born_charge_11_33_e": [-2.78, -2.88]}}, "mean_stress_in_the_plane_GPa": -9.9, "effective_polar_frequency_11_33_per_cm": [616, 528], "ions'_part_of_the_permittivity_33": {"linear": 6.54, "between fields of ±1 MV/cm": 6.53}, "with_the_ions_clamped": {"e33_C_per_m2": -0.69, "C33_GPa": 407}, "ions'_part_of_e33_C_per_m2": {"linear": 2.3, "between strains of ±0.5%": 2.31}}}}, "changes": {"from": "Al0.75Sc0.25N with Y on 8.33% of the cation sites, as a (0001) film at 0% biaxial strain", "the wurtzite phase's static permittivity along c": {"r²SCAN+rVV10": -1.56, "r²SCAN": -1.57, "PBEsol": -1.79, "LDA": -1.74, "methods_agree_on_the_sign": "yes"}, "the wurtzite phase's e33, in C/m²": {"r²SCAN+rVV10": -0.76, "r²SCAN": -0.77, "PBEsol": -0.84, "LDA": -0.85, "methods_agree_on_the_sign": "yes"}, "the wurtzite phase's d33 with its plane clamped, in pm/V": {"r²SCAN+rVV10": -4.87, "r²SCAN": -4.8, "PBEsol": -6.12, "LDA": -6.02, "methods_agree_on_the_sign": "yes"}, "the wurtzite phase's thickness coupling kt², in %": {"r²SCAN+rVV10": -9.4, "r²SCAN": -9.2, "PBEsol": -11.2, "LDA": -11.3, "methods_agree_on_the_sign": "yes"}, "the wurtzite phase's C33, in GPa": {"r²SCAN+rVV10": 58, "r²SCAN": 58, "PBEsol": 59, "LDA": 60, "methods_agree_on_the_sign": "yes"}}, "r²SCAN+rVV10_structure_of_the_wurtzite_phase": {"cell_A": [[9.556, 0.0, 0.0], [0.0, 11.034, 0.0], [0.0, 0.0, 10.388]], "fractional_positions": {"Al": "0.0015 0.0035 0.9969; 0.1610 0.2480 0.0128; 0.9992 0.1608 0.2502; 0.1619 0.4068 0.2500; 0.9941 0.9975 0.4983; 0.1562 0.2469 0.4949; 0.9988 0.1507 0.7476; 0.9993 0.4937 0.0121; 0.1616 0.9258 0.2549; 0.9982 0.5008 0.5059; 0.1604 0.7534 0.5129; 0.9916 0.6699 0.7487; 0.1619 0.9175 0.7443; 0.3334 0.1745 0.2622; 0.5032 0.4113 0.2634; 0.5091 0.2469 0.4976; 0.3307 0.4955 0.0207; 0.4999 0.7604 0.9943; 0.5061 0.9260 0.2553; 0.5068 0.7552 0.5035; 0.5013 0.9164 0.7426; 0.8403 0.2413 0.0029; 0.6669 0.1636 0.2562; 0.6731 0.9969 0.5001; 0.8350 0.2369 0.5007; 0.6734 0.1535 0.7435; 0.8337 0.7603 0.9903; 0.8317 0.9270 0.2489; 0.6692 0.5054 0.5077; 0.8346 0.7531 0.5098; 0.6704 0.6842 0.7457; 0.8384 0.9172 0.7458", "Y": "0.1699 0.4102 0.7639; 0.0012 0.6784 0.2522; 0.8343 0.4040 0.7394; 0.6657 0.5117 0.9942", "Sc": "0.1612 0.7508 0.9809; 0.3243 0.9986 0.0130; 0.5000 0.2480 0.0032; 0.3323 0.9961 0.4802; 0.3321 0.1551 0.7404; 0.5000 0.4136 0.7373; 0.3377 0.6792 0.2409; 0.3293 0.5007 0.4784; 0.3429 0.6700 0.7465; 0.6710 0.9951 0.9934; 0.8313 0.4065 0.2613; 0.6640 0.6811 0.2545", "N": "0.0003 0.0018 0.1850; 0.1645 0.2422 0.1965; 0.9972 0.1593 0.4326; 0.1447 0.4083 0.4341; 0.0000 0.9931 0.6817; 0.1503 0.2314 0.6747; 0.0034 0.1659 0.9376; 0.1667 0.4158 0.9777; 0.0045 0.4905 0.1922; 0.1770 0.7772 0.1740; 0.9982 0.6670 0.4635; 0.1452 0.9083 0.4352; 0.0056 0.5164 0.6835; 0.1553 0.7543 0.7005; 0.9793 0.6530 0.9386; 0.1560 0.9274 0.9246; 0.3336 0.0077 0.2251; 0.5024 0.2490 0.2072; 0.3329 0.1839 0.4446; 0.5181 0.4113 0.4465; 0.3318 0.9803 0.6812; 0.5171 0.2356 0.6793; 0.3182 0.1708 0.9430; 0.4757 0.4166 0.9358; 0.3341 0.4879 0.2103; 0.5023 0.7750 0.1749; 0.3323 0.6889 0.4471; 0.5201 0.9115 0.4350; 0.3364 0.5039 0.6712; 0.5135 0.7606 0.6818; 0.3474 0.6562 0.9561; 0.4892 0.9162 0.9246; 0.6657 0.0060 0.1961; 0.8326 0.2321 0.1876; 0.6699 0.1608 0.4389; 0.8317 0.4108 0.4704; 0.6691 0.9922 0.6880; 0.8373 0.2147 0.6776; 0.6801 0.1701 0.9263; 0.8511 0.4018 0.9551; 0.6561 0.5012 0.2064; 0.8239 0.7738 0.1710; 0.6715 0.6688 0.4542; 0.8339 0.9142 0.4365; 0.6610 0.5232 0.6932; 0.8357 0.7570 0.6907; 0.6659 0.7000 0.9274; 0.8520 0.9178 0.9275"}}, "run_times": ["one phase's search with PET-MAD, and its r²SCAN+rVV10 relaxations in our DFT code, 2 runs (96 atoms): 111 to 178 s each on 8 vCPUs (AMD EPYC).", "one phase's r²SCAN+rVV10 relaxations in our DFT code as a clamped film, with starts and steps from PET-MAD (96 atoms): 344 s on 8 vCPUs (Intel Xeon).", "r²SCAN+rVV10 relaxations and responses to fields and strains, for 1 phase, in our DFT code (96 atoms): 950 s on 16 vCPUs (Intel Xeon).", "the phases relaxed again in r²SCAN, in our DFT code, with steps from PET-MAD (96 atoms): 57 s on 8 vCPUs (AMD EPYC).", "r²SCAN relaxations and responses to fields and strains, for 1 phase, in our DFT code (96 atoms): 480 s on 16 vCPUs (AMD EPYC).", "the phases relaxed again in PBEsol, in our DFT code, with steps from PET-MAD (96 atoms): 369 s on 8 vCPUs (Intel Xeon).", "PBEsol relaxations and responses to fields and strains, for 1 phase, in our DFT code (96 atoms): 633 s on 16 vCPUs (AMD EPYC 9755).", "the phases relaxed again in LDA, in our DFT code, with steps from PET-MAD (96 atoms): 57 s on 8 vCPUs (AMD EPYC).", "LDA relaxations and responses to fields and strains, for 1 phase, in our DFT code (96 atoms): 769 s on 16 vCPUs (Intel Xeon Platinum 8259CL).", "HSE06 single points in our DFT code, with a search for lower electronic states (96 atoms): 201 s on 16 vCPUs (Intel Xeon)."]}